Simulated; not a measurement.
{"formula": "IrCu4Zn", "space_group": "Cmmm", "property": "relaxed structure and formation energy", "method": {"name": "r²SCAN", "program": "dft", "known_error": "On alloys and other crystals with few anions or none in our tests, it missed measured formation enthalpies by 0.05 eV per atom and volumes by 1.5% on average. Its competing phases and elements may have used any of our builds. Put on one zero, their energies agreed within 0.13 meV per atom in nine of ten, but about one magnetic run in fifty ended in another state."}, "notes": ["A learned potential took the relaxation's first steps, and DFT finished it. No distortion of lower symmetry was looked for, except any that an order of spins or orbitals brings, so the crystal may be unstable against one.", "The values with spin–orbit coupling rest on a further run, with no atom moved. All the others leave it out.", "The hull is built from a list of measured and predicted phases of these elements, in the same method. Most of those were relaxed by a learned potential and then loosely by DFT, which in a few left the potential's cell as it was.", "In our tests the cohesive energies of 22 transition metals missed by 0.4 eV per atom on average, and a compound carries its elements' errors in proportion.", "The states at the Fermi level are averaged over about 0.1 eV.", "A label such as Cu1 counts that element's sites, in the structure's order.", "The formation energy is relative to fcc Ir, fcc Cu and hcp Zn.", "Our list of phases has no other structure of this formula, so none was compared."], "structure": {"cell": {"a": 3.698, "b": 10.914, "c": 3.646}, "sites": [["Ir", "2a", 0, 0, 0], ["Cu", "4i", 0, 0.328, 0], ["Cu", "4j", 0, 0.1704, 0.5], ["Zn", "2c", 0.5, 0, 0.5]], "relaxed_in": "r²SCAN", "before_relaxation": {"source": "a calculated one from the Alexandria database", "space_group": "Cmmm", "cell": {"a": 3.762, "b": 10.893, "c": 3.723}, "sites": [["Ir", "2a", 0, 0, 0], ["Cu", "4i", 0, 0.328, 0], ["Cu", "4j", 0, 0.1699, 0.5], ["Zn", "2c", 0.5, 0, 0.5]]}}, "values": {"formation_energy_eV_per_atom": -0.036, "energy_above_hull_meV_per_atom": 44, "cohesive_energy_eV_per_atom": 4.06, "band_gap_eV": 0.0, "states_at_fermi_level_per_eV_per_atom": 0.37, "unenhanced_sommerfeld_coefficient_mJ_per_K2_per_mol_of_atoms": 0.88, "density_g_per_cm3": 11.55, "volume_Å3_per_atom": 12.26, "magnetic_order": "none", "formation_energy_with_spin_orbit_eV_per_atom": -0.033, "band_gap_with_spin_orbit_eV": 0.0, "states_at_fermi_level_with_spin_orbit_per_eV_per_atom": 0.38, "dimensions_of_bonding": 3, "is_polar": false, "nearest_neighbours_Å": {"Cu–Cu": 2.51, "Ir–Zn": 2.6}, "neighbours": {"Ir": "4 Zn at 2.60 Å and 8 Cu (4 at 2.60 and 4 at 2.64 Å) [cuboctahedron]", "Cu1": "8 Cu (4 at 2.51 and 4 at 2.60 Å), 2 Zn at 2.62 Å and 2 Ir at 2.64 Å [cuboctahedron]", "Cu2": "8 Cu (2 at 2.51, 2 at 2.54 and 4 at 2.60 Å), 2 Ir at 2.60 Å and 2 Zn at 2.62 Å [cuboctahedron]", "Zn": "4 Ir at 2.60 Å and 8 Cu at 2.62 Å [cuboctahedron]"}, "shortest_distances_of_other_pairs_Å": {"Ir–Ir": 3.65, "Zn–Zn": 3.65}, "lowest_mixture_of_other_formulas": [{"formula": "Cu", "share_of_atoms": 0.667}, {"formula": "IrZn", "space_group": "C2/m", "share_of_atoms": 0.333, "formation_energy_eV_per_atom": -0.24, "structure_is_from": "OQMD"}], "energy_above_that_mixture_meV_per_atom": 44}, "notes_on_the_results": {"notes": ["No lower state came from starting with parallel or opposed spins."]}, "run_times": {"relaxation_and_ground_state": ["The learned potential PET-MAD, first guess at the structure, which DFT may not use (6 atoms): 13 s on 4 vCPUs (AMD EPYC).", "r²SCAN single point, 11 runs: from 5 s (6 atoms, 480 k-points, light settings) to 26 s (12 atoms, 240 k-points, spin-polarised, light settings) on 4 vCPUs (AMD EPYC), summing to 2.4 min.", "r²SCAN single point, 2 runs (12 atoms, spin-polarised, light settings): 12 s (240 k-points) and 14 s (270 k-points) on 16 vCPUs (AMD EPYC).", "r²SCAN relaxation (6 atoms, 480 k-points, 6 steps): 21 s on 4 vCPUs (AMD EPYC).", "r²SCAN relaxation (6 atoms, 1,200 k-points, 4 steps): 8 s on 16 vCPUs (AMD EPYC).", "r²SCAN single point with band energies (6 atoms, 576 k-points, bands at 456 k-points): 9 s on 16 vCPUs (AMD EPYC).", "r²SCAN single point with density of states (6 atoms, 256 k-points, 2,048-point k-mesh for the density of states): 17 s on 4 vCPUs (AMD EPYC).", "r²SCAN+SOC single point with density of states (6 atoms, 256 k-points, 2,048-point k-mesh for the density of states): 24 s on 16 vCPUs (AMD EPYC).", "Together these used 31 vCPU-minutes."]}}